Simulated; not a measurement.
{"formula": "MgFe2SnO6", "space_group": "R3", "property": "lattice thermal conductivity", "of": {"temperature_K": 300}, "method": {"name": "the phonons' Boltzmann equation with three-phonon, four-phonon and isotope scattering but none by spins, and wave-like tunnelling between branches, on forces from r²SCAN+U", "program": "The DFT code, phono3py 4.13 and FourPhonon 1.3, with our own scripts for the force constants", "known_error": "In our test of r²SCAN near 300 K on 44 crystals that are bonded in three dimensions, it lay typically 13% above single crystals' measured values and 50% above polycrystals', and one in ten was off by a factor of 2. None of those was a metal or a magnet, or held hydrogen."}, "notes": ["The conductivity is a mean over directions, for the perfect lattice as it is at 0 K, whether or not that survives to this temperature.", "The force constants were fitted to the forces in 142 randomly displaced supercells, with Born charges found by perturbation theory with PBEsol+U, on the crystal as relaxed in that, with a U of 3.5 eV on Fe.", "The forces are those of the ferrimagnetic state that was calculated, at 0 K. Heat that the spins carry is left out, and so is their scattering of phonons. That scattering would lower the lattice's part, above all where the spins are disordered. In our test at 300 K, MnF₂, MnO and MnTe, and NiO and Fe₂O₃ with a U, came out at 0.7 to 1.4 times their measured conductivities, but Cr₂O₃ at 3.4 times.", "The strongest bonds set the cubic forces' share, which says little of a loosely held atom.", "The carriers' medians are weighted by the heat that each mode carries, and that of the free path needn't be the product of the other two. These medians follow whichever modes still carry the heat, so more scattering can raise them.", "Branches are counted from the lowest at each wavevector.", "The phonons' mesh has 1,089 wavevectors, and a listed mode's share of the heat is that of all its equivalent wavevectors together. The modes nearest Γ also stand for the longer waves that the mesh misses, so their shares, and those of the lowest frequencies, depend on the mesh.", "Tunnelling between branches is in the conductivity, and is left out of the shares of the heat and of the medians.", "The crystal is taken as perfectly ordered, and any mixing of its elements on one kind of site, as in a solid solution, would usually lower the conductivity, and greatly if their masses differ widely.", "An element's sites are numbered in the order in which the structure lists them.", "The heat capacity and the diffusivity too are the vibrations' alone.", "Wavevectors q are in the reciprocal axes of the conventional cell.", "The values leave out spin–orbit coupling.", "The remaining notes are on the crystal's structure and ground state.", "In our tests on oxides, the gap in r²SCAN with a U missed measured ones by 0.5 eV on average, and was about as often too wide as too narrow.", "r²SCAN+U can choose the wrong magnetic order, or give one to a crystal that really has none."], "structure": {"cell": {"a": 5.162, "c": 13.922}, "sites": [["Mg", "3a", 0, 0, 0], ["Fe", "3a", 0, 0, 0.2113], ["Fe", "3a", 0, 0, 0.7095], ["Sn", "3a", 0, 0, 0.5016], ["O", "9b", 0.034, 0.3579, 0.7722], ["O", "9b", 0.0405, 0.6811, 0.2716]], "relaxed_in": "r²SCAN+U (U = 2.5 eV on Fe)", "starting_structure": "a calculated one from the Alexandria database"}, "values": {"conductivity_W_per_m_K": 10, "conductivity_by_axis_W_per_m_K": {"a": 10, "b": 10, "c": 10}, "isotopically_pure_conductivity_W_per_m_K": 10, "conductivity_in_100_nm_grains_W_per_m_K": 5.7, "frequency_below_which_heat_is_carried_in_100_nm_grains_cm-1": {"50%": 96, "90%": 238}, "percent_of_heat_by_the_lowest_three_branches_in_100_nm_grains": 81, "lattice_thermal_diffusivity_mm2_per_s": 3.5, "isochoric_heat_capacity_MJ_per_m3_K": 2.93, "heat_carriers": {"median_free_path_nm": 78, "median_speed_km_per_s": 3.9, "median_lifetime_ps": 16, "percent_of_heat_capacity_that_carries_half_the_heat": 0.49}, "frequency_below_which_heat_is_carried_cm-1": {"50%": 74, "90%": 170}, "percent_of_heat_by_frequency_cm-1": {"0 to 50": 22, "50 to 75": 29, "75 to 100": 19, "100 to 125": 15, "125 to 150": 4, "150 to 175": 1, "175 to 200": 1, "200 to 225": 2, "225 to 250": 2, "over 250": 4}, "percent_of_heat_by_branch": {"1": 22, "2": 36, "3": 31, "4": 1, "5": 1, "6": 1, "7 to 30": 7}, "modes_that_carry_the_most_heat": [{"branch": 3, "at": "q = (1/11, 0, 0)", "equivalent_wavevectors": 6, "frequency_cm-1": 52, "speed_km_per_s": 7.6, "lifetime_ps": 49, "percent_of_heat": 9.6}, {"branch": 2, "at": "q = (1/11, 0, 1/3)", "equivalent_wavevectors": 6, "frequency_cm-1": 43, "speed_km_per_s": 4.0, "lifetime_ps": 87, "percent_of_heat": 4.8}, {"branch": 3, "at": "q = (0, 0, 1/3)", "equivalent_wavevectors": 2, "frequency_cm-1": 56, "speed_km_per_s": 6.8, "lifetime_ps": 59, "percent_of_heat": 4.3}, {"branch": 1, "at": "q = (0, 1/11, 1/3)", "equivalent_wavevectors": 6, "frequency_cm-1": 42, "speed_km_per_s": 4.0, "lifetime_ps": 64, "percent_of_heat": 3.5}, {"branch": 2, "at": "q = (1/11, 0, 0)", "equivalent_wavevectors": 6, "frequency_cm-1": 28, "speed_km_per_s": 4.0, "lifetime_ps": 65, "percent_of_heat": 3.5}, {"branch": 1, "at": "q = (1/11, 0, 0)", "equivalent_wavevectors": 6, "frequency_cm-1": 26, "speed_km_per_s": 4.0, "lifetime_ps": 56, "percent_of_heat": 3.0}, {"branch": 3, "at": "q = (1/11, 0, 1/3)", "equivalent_wavevectors": 6, "frequency_cm-1": 76, "speed_km_per_s": 7.0, "lifetime_ps": 17, "percent_of_heat": 2.8}, {"branch": 2, "at": "q = (0, 1/11, 1/3)", "equivalent_wavevectors": 6, "frequency_cm-1": 44, "speed_km_per_s": 4.0, "lifetime_ps": 40, "percent_of_heat": 2.2}], "heat_capacity_weighted_anharmonic_linewidth_percent_of_frequency": 1.5, "cubic_forces_at_classical_thermal_displacements_percent_of_harmonic": 14, "four_phonon_percent_of_heat_carrying_phonons_scattering": 3, "tunnelling_percent_of_conductivity": 3}, "ground_state": {"method": "r²SCAN+U", "program": "dft", "energy_above_hull_meV_per_atom": 36, "magnetic_order": "ferrimagnetic"}, "notes_on_the_results": {"notes": ["The conductivity would be 3% higher without four-phonon scattering, and unchanged in the relaxation-time approximation.", "Our own correction for the longest sound waves, which phono3py's mesh samples poorly, gives 16% of the conductivity.", "The grains' walls are taken to scatter every phonon. The conductivity in grains includes 0.30 W/(m K) of tunnelling, which was calculated again with the walls' scattering added to the modes' widths.", "By the fitted force constants, the lowest optical mode at Γ is 176 cm⁻¹, moving the atoms mostly along c, with 55% of its kinetic energy on Fe (51% on Fe1) and 34% on Sn; and the lowest mode of the waves that double the cell, at q = (1/2, 0, 1/2), is 112 cm⁻¹, with 58% of its kinetic energy on Sn, 28% on Fe (20% on Fe2) and 13% on O. A mode can be low because its atoms are heavy, so these shares needn't show which atom is held most loosely.", "A separate calculation of its harmonic spectrum, by frozen waves, found no imaginary mode at its own wavevectors.", "The remaining notes are on the crystal's structure and ground state.", "Its opposed Fe moments are equal, as in an antiferromagnet, and it counts as ferrimagnetic only because no symmetry relates their sites."]}, "run_times": {"this_property": ["Drawing of randomly displaced supercells: 2 s on 4 vCPUs (Intel Xeon).", "r²SCAN+U single point, 110 runs (spin-polarised): from 9 s (40 atoms, 2×2×2 k-mesh) to 20 s (50 atoms, 16 k-points) on 16 vCPUs (AMD EPYC), summing to 24 min.", "r²SCAN+U single point, 36 runs (30 atoms, spin-polarised): from 18 s (9 k-points) to 25 s (12 k-points) on 4 vCPUs (AMD EPYC), summing to 13 min.", "PBEsol+U single point, 2 runs (10 atoms, spin-polarised): 9 s (98 k-points) and 20 s (7×7×7 k-mesh) on 4 vCPUs (AMD EPYC).", "PBEsol+U relaxation (10 atoms, 98 k-points, spin-polarised, 5 steps): 15 s on 4 vCPUs (AMD EPYC).", "PBEsol+U single point with band energies, 2 runs (10 atoms, 7×7×7 k-mesh, spin-polarised): 21 s (bands at 21 k-points) and 32 s (bands at 92 k-points) on 4 vCPUs (AMD EPYC).", "PBEsol+U DFPT permittivity and Born charges with their ground state (10 atoms, 162 k-points, further k-points of its own for the field's response, spin-polarised): 16 s on 16 vCPUs (AMD EPYC).", "phono3py and FourPhonon, phonon Boltzmann transport with three-phonon scattering and randomly sampled four-phonon processes, after a fit of force constants to given forces (10 atoms, 1,089 three-phonon q-points): 4.1 min on 16 vCPUs (AMD EPYC).", "Together these used 8.6 vCPU-hours."]}}